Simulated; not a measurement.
{"step": "RhH(CO)4* → RhH(CO)3* + CO*", "covered_by": "H*, 10 in the cell, or 9.9 a nm²", "face": "Rh(111)", "about": "Part of a network of reactions for the thermal atomic layer deposition of Rh on itself. The slab was cut from the crystal at rev-vdW-DF2's lattice (a = 3.811 Å), and is 6.6 Å thick, with its lowest 50% of atoms held. In rev-vdW-DF2's tests of this slab with Cl, CO and an adatom, a finer k-mesh than the energies' moved an energy of adsorption by up to 0.01 eV (0.6%), a wider cell (where the site was the same) by 0.04 eV (2.1%), and more held layers by 0.06 eV (3.0%), where the percentages are of those energies' mean size. The clean slab has no moment in rev-vdW-DF2, but r²SCAN+rVV10 has a magnetic state that is 3 meV an atom lower, which isn't used.", "method": "Plane-wave PAW DFT in our DFT code. rev-vdW-DF2 made the structures and vibrations, from starts that learned potentials proposed, and r²SCAN+rVV10, optB88-vdW and RPBE are single points on those structures. optB88-vdW is close kin to rev-vdW-DF2, so their agreement shows little. RPBE has no dispersion, so it binds large fragments too weakly, to the slab and to each other. A star marks what is adsorbed. Energies are electronic, with no zero-point energy unless they say so. PET-MAD ran with D3 dispersion. The slab is Rh64, with its lowest 32 atoms held, in a cell of 1.01 nm² by 25 Å, with a dipole correction. Its k-mesh is 2×2 shifted for structures and 3×3 shifted for energies, which are extrapolated from a Gaussian smearing of 0.2 eV. Each energy had a search for lower electronic states. rev-vdW-DF2's also tested for a magnet, and the other methods have spin only where it found one. In a bond or a structure the slab's atoms are marked (s) and the layer's (l), and z is from the slab's highest atom under the layer alone. Atoms count as bonded within 1.22 times the sum of their covalent radii plus 0.1 Å, and hollows of different stacking aren't told apart. Wavenumbers are with the slab held still, so by the reduced mass the stretch of a bond to one of its atoms is too low, by up to about half where that atom is much the lighter. The layer is held still too, so the stretch of a heavy atom's bond to one of its light atoms can be several times too low. The layer's copies are spectators, and whatever the equation names is added to them. Every structure has that same count, which stay whole on the slab but are arranged anew, and its energy is taken against the layer alone, as its own search arranged it, which needn't be the lowest way. What is added can squeeze the spectators into the rest of a small cell, which can cost more than on a wide face at this coverage. Only a metal atom that is added, bare or in a complex, may bond to spectators, and not if one of its ligands is their like. Any other bond to one counts as another species, and so as another step. Whether such a layer would form, or last at a process's temperature, isn't tested here. Each reactant and product is at its lowest found, in a cell of its own with the whole layer. But RhH(CO)4* was sought by landing the free molecule, so a lower form may lie behind a barrier. A path may pass through such a form, and the values still count from the given one.", "the_layer_alone_in_rev-vdW-DF2": {"copies_by_their_bonds": {"H to 3 Rh": 10}}, "search": "The learned potential PET-MAD began 18 scans and 40 guesses with the bonds half made, tried tops in 64 further arrangements of the spectators, and refined the lowest. A further search put DFT's top on the clean face among the spectators. DFT tried only the lowest few paths, and a lower one may exist. Moves between sites, of the spectators too, are taken to be faster than the step.", "known_errors": ["Against 15 barriers of small molecules on Ru, Rh, Ir and NiAl, derived from measurements (three are those of functionals that match molecular beams, one of them RPBE), the mean absolute error was 0.41 eV (46% of the mean size) in rev-vdW-DF2, 0.50 (55%) in r²SCAN+rVV10, 0.35 (39%) in optB88-vdW and 0.16 (18%) in RPBE. On average rev-vdW-DF2 put the 7 from the gas 0.56 eV (77%) too low, the 5 splittings on the surface 0.29 eV (31%) too low and the 3 recombinations 0.28 eV (22%) too high. In rev-vdW-DF2, 29 differences between them of over 0.2 eV (0.87 on average) were 58% off, and 86% had the right sign. So rev-vdW-DF2 missed our pass mark (0.2 eV and 25%, with differences under 50% off and 85% right in sign). RPBE met it. Trends between faces are barely tested. No measured case had a halogen, a precursor or a large ligand, or was on Mo or a silicide.", "In all 26 whole reactions that were checked against tabulated enthalpies (of metal halides, carbonyls and RuO₄), all four methods put the way from the gaseous precursor to the film too far uphill, by a mean 1.6 to 1.9 eV a molecule (47% to 57% of the mean size). Their spread doesn't show this error, and how it's shared among the steps is unknown.", "That check is of clean faces. Among spectators only two values were checked, water's binding among O on Ru and CO's barrier to burning among O on Rh (with 0.44 of a layer, against the measured 0.5), and the mean absolute error was 0.18 eV (20% of the mean size) in rev-vdW-DF2, 0.33 (37%) in r²SCAN+rVV10, 0.18 (21%) in optB88-vdW and 0.27 (30%) in RPBE. These are too few for a pass.", "A lower arrangement may exist. A fragment that is no step's reactant has seldom had such a start.", "Of 161 random states and tops on covered faces, a search twice as long from another seed found one lower by over 0.1 eV for 29 (18%), by 1.12 eV at most, and only a higher one for 25. It found one for 1 of the 2 that had none.", "In 14 random cases with no spin in the narrower cells, VASP's r²SCAN+rVV10 gave the saddles' heights over their two ends within 0.008 eV of this program's on average (1.0% of their mean size), and 0.04 eV at worst."], "outcome": "The top is a saddle that was converged on DFT's forces, with a negative curvature along its mode. DFT relaxations from its two sides gave the structures before and after it. Those could stop at 0.05 eV/Å, so either may be a shelf and no true minimum.", "top_above_the_reactants_eV": {"covered": {"rev-vdW-DF2": 0.0, "r²SCAN+rVV10": 0.0, "optB88-vdW": 0.0, "RPBE": -0.01, "range": "0.01 eV, of values near zero (0.00 eV without RPBE)"}}, "top_above_the_free_molecule_eV": {"covered": {"rev-vdW-DF2": -3.42, "r²SCAN+rVV10": -3.98, "optB88-vdW": -3.37, "RPBE": -1.62, "range": "2.36 eV, 76% of their mean size (0.61 eV without RPBE)", "signs": "agree"}, "clean": {"rev-vdW-DF2": -3.44, "r²SCAN+rVV10": -4.15, "optB88-vdW": -3.36, "RPBE": -1.79}}, "entrance": "PET-MAD pressed the molecule through the layer onto the slab and lifted it off in several ways, and DFT relaxed only the highest point of the lowest one or two, with the height of its centre held and springs that keep its bonds from stretching far, which can raise it. A point whose layer then moved by over 0.8 Å is passed over, so the easiest way in may be lower. It lay 3.3 Å from the slab, and at -0.37 eV against the free molecule in rev-vdW-DF2. So no clear barrier over the gas was seen, but the potential may hide one further in.", "rates": {"about": "By transition-state theory, at kT/h over the highest in free energy of the top and the two sides, with no tunnelling, diffusion or count of equivalent paths. Where two fragments meet, a constant is per site, and is to be multiplied by both coverages. The adsorbate's atoms vibrate harmonically on a rigid slab, with imaginary modes and those under 50 cm⁻¹ raised to that, which understates the entropy of what is loosely bound. They leave out the layer's own vibrations and the entropy of its arrangements. The products apart have no energy here, so no rise to them is counted.", "°C": [200, 300, 400], "forward": {"rev-vdW-DF2_zero_point_change_to_the_top_eV": 0.0, "rev-vdW-DF2_prefactor_over_the_top_at_300_°C_per_s": "2.6e+12", "log10_rate_constant_per_s": {"rev-vdW-DF2": [12.4, 12.5, 12.5], "r²SCAN+rVV10": [12.5, 12.5, 12.5], "optB88-vdW": [12.5, 12.5, 12.5], "RPBE": [12.5, 12.5, 12.5], "range": [0.1, 0.0, 0.0], "range_without_RPBE": [0.1, 0.0, 0.0]}}, "from_the_gas": {"about": "Of an ideal gas that is trapped at every collision, and then either leaves or takes this step, on 15 sites a nm². It assumes a free way to where the path begins, which may be a ready hole in the layer, so the real chance may be orders of magnitude lower.", "collisions_per_site_and_s_at_10_Pa": [5500.0, 5000.0, 4600.0], "log10_chance_per_collision_if_the_way_in_is_free": {"rev-vdW-DF2": [0.0, 0.0, 0.0], "r²SCAN+rVV10": [0.0, 0.0, 0.0], "optB88-vdW": [0.0, 0.0, 0.0], "RPBE": [0.0, 0.0, 0.0], "range": [0.0, 0.0, 0.0], "range_without_RPBE": [0.0, 0.0, 0.0]}}}, "in_rev-vdW-DF2": {"apart": {"RhH(CO)4*": "Rh to 4 Rh; C to 1 Rh (×3); H to 1 Rh"}, "along_the_path": {"before": {"eV_against_the_top_on_the_structures_mesh": 0.0, "parting_Rh1–C8_Å": 2.21, "bonded": "Rh to 4 Rh; C to 1 Rh (×3); H to 1 Rh"}, "top": {"eV_against_the_top_on_the_structures_mesh": 0.0, "parting_Rh1–C8_Å": 2.35, "bonded": "Rh to 4 Rh; C to 1 Rh (×3); H to 1 Rh"}, "after": {"eV_against_the_top_on_the_structures_mesh": -0.4, "parting_Rh1–C8_Å": 3.53, "bonded": "Rh to 3 Rh; C to 1 Rh (×2); C to 3 Rh; H to 1 Rh"}}, "at_the_top": {"bonds_to_the_slab_Å": {"Rh1–Rh(s)": [2.62, 2.67, 2.96, 2.99], "C2–Rh(s)": [2.01], "C4–Rh(s)": [2.06], "C8–Rh(s)": [1.91], "H10–Rh(s)": [1.69]}, "own_bonds_Å": {"Rh1–C2": 2.07, "C2–O3": 1.17, "Rh1–C4": 1.99, "C4–O5": 1.18, "Rh1–C6": 1.9, "C6–O7": 1.15, "Rh1–C8": 2.35, "C8–O9": 1.17, "Rh1–H10": 1.9}, "bader_charge_e": -0.37, "bader_charges_e": {"Rh1": 0.43, "C2": 0.87, "O3": -1.07, "C4": 0.86, "O5": -1.08, "C6": 1.02, "O7": -1.08, "C8": 0.89, "O9": -1.08}, "work_function_eV": {"the_layer_alone": 5.47, "with_it": 5.96}, "wavenumbers_cm-1": "54i 43 48 58 66 79 101 102 153 199 230 259 311 349 377 379 394 408 426 441 447 462 488 520 783 1398 1811 1829 1880 2046", "to_the_nearest_spectators_Å": ["C2–H(l) 2.34", "C8–H(l) 2.42", "H10–H(l) 2.71"], "structure_Å": "Rh1 0.00 0.00 2.16; C2 -1.79 -1.05 2.24; O3 -2.39 -1.49 3.15; C4 -0.91 1.77 2.03; O5 -1.30 2.63 2.73; C6 0.22 -0.12 4.05; O7 0.35 -0.18 5.18; C8 2.20 0.81 2.08; O9 2.91 0.83 3.01; H10 0.87 -1.55 1.50; Rh(s) -2.06 -1.03 0.25; Rh(s) 0.60 -1.14 -0.12; Rh(s) -0.84 1.36 0.02; Rh(s) 1.89 1.21 0.24; H(l) -3.54 -1.85 0.92; H(l) 1.88 2.93 0.95; H(l) 0.56 -4.19 0.95"}}, "doubts": ["Some of these results are doubtful; see the notes after them."], "notes_on_the_results": {"doubts": ["In rev-vdW-DF2 2 of 5 starts of RhH(CO)4* didn't stay as they were. The lowest of those became RhH(CO)3* + CO*, 0.19 eV below the given state, which may be short-lived.", "On PET-MAD 24 of 56 starts of RhH(CO)4* broke up, so it may split where it reaches the slab, as most of those starts put it in a ready hole in the layer. Its state is only the lowest that stayed whole.", "RhH(CO)4* on the clean face is 0.26 eV higher in rev-vdW-DF2 in the lowest pose found with no bond past the usual limit.", "In rev-vdW-DF2 3 of 5 starts of RhH(CO)4* on the clean face didn't stay as they were. The lowest of those became RhH(CO)3* + CO*, 0.46 eV below the given state, which may be short-lived.", "On PET-MAD 87 of 112 starts of RhH(CO)4* on the clean face broke up, so it may split as it lands. Its state is only the lowest that stayed whole."]}, "run_times": ["a search for a fragment's layers with the learned potential PET-MAD (88 atoms): 686 s on 16 vCPUs (AMD EPYC).", "anneals by molecular dynamics, and relaxations with a learned potential, and not DFT (74 atoms): 103 s on one shared H100.", "relaxations with a learned potential, and not DFT (74 atoms): 1 s on one shared H100.", "rev-vdW-DF2 relaxation of a slab in our DFT code, 5 runs (74 atoms): 26 to 49 s each on 16 vCPUs (AMD EPYC).", "rev-vdW-DF2 single point on a slab in our DFT code, with a search for lower electronic states, 4 runs (74 to 84 atoms): 24 to 1,166 s each on 16 vCPUs (AMD EPYC, Intel Xeon).", "a search for a fragment's poses with the learned potential PET-MAD (74 atoms): 1,387 s on 16 vCPUs (AMD EPYC).", "a search for a step's saddles with the learned potential PET-MAD, 3 runs (74 to 84 atoms): 607 to 2,025 s each on 16 vCPUs (AMD EPYC, Intel Xeon).", "a search for a fragment's poses among spectators with the learned potential PET-MAD (84 atoms): 990 s on 16 vCPUs (Intel Xeon).", "rev-vdW-DF2 search for a saddle and its ends in our DFT code, with the learned potential PET-MAD choosing the steps (84 atoms): 962 s on 16 vCPUs (AMD EPYC).", "r²SCAN+rVV10 single point on a slab in our DFT code, with a search for lower electronic states, 2 runs (74 to 84 atoms): 229 to 272 s each on 16 vCPUs (Intel Xeon).", "optB88-vdW single point on a slab in our DFT code, with a search for lower electronic states, 2 runs (74 to 84 atoms): 75 to 91 s each on 16 vCPUs (AMD EPYC, Intel Xeon).", "RPBE single point on a slab in our DFT code, with a search for lower electronic states, 2 runs (74 to 84 atoms): 67 to 86 s each on 16 vCPUs (AMD EPYC, Intel Xeon).", "rev-vdW-DF2 force constants of an adsorbate by finite differences in our DFT code, 2 runs (84 atoms): 484 to 558 s each on 16 vCPUs (AMD EPYC)."]}